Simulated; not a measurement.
{"formula": "Tl2PbHfS4", "space_group": "C2/c", "property": "lattice thermal conductivity", "of": {"temperature_K": 600}, "method": {"name": "the phonons' Boltzmann equation with three-phonon, four-phonon and isotope scattering, and wave-like tunnelling between branches, on forces from r²SCAN+rVV10", "program": "The DFT code, phono3py 4.13 and FourPhonon 1.3, with our own scripts for the force constants", "known_error": "In our tests near 300 K, some in PBEsol, crystals that were too anharmonic for this method or had imaginary modes came out at 0.3 to 4 times the measured value."}, "notes": ["Wavevectors q are in the reciprocal axes of the conventional cell.", "The vibrations are calculated without spin–orbit coupling, which can shift them with such heavy atoms.", "The remaining notes are on the crystal's structure and ground state.", "Without spin–orbit coupling, the gap in r²SCAN+rVV10 of a compound of Pb, Bi or Po can be far wider than the real one, as it is in PbTe and Bi₂Te₃.", "With spin–orbit coupling a gap in r²SCAN+rVV10 is usually too narrow, so it needn't be nearer the real one than the gap without."], "caution": "Some of these results are doubtful; see the notes after them.", "structure": {"cell": {"a": 15.463, "b": 8.229, "c": 6.722, "beta": 109.24}, "sites": [["Tl", "8f", 0.2491, 0.1257, 0.2307], ["Pb", "4e", 0, 0.8769, 0.25], ["Hf", "4e", 0, 0.3791, 0.25], ["S", "8f", 0.0958, 0.3976, 0.0029], ["S", "8f", 0.1068, 0.1639, 0.4635]], "relaxed_in": "r²SCAN+rVV10", "starting_structure": "a measured one from the Crystallography Open Database"}, "values": {"conductivity_W_per_m_K": null}, "ground_state": {"method": "r²SCAN+rVV10", "program": "dft", "energy_above_hull_meV_per_atom": 0, "magnetic_order": "none"}, "notes_on_the_results": {"notes": ["The conductivity isn't settled, since at 600 K the calculated widths of its phonons are on average 12.4% of their frequencies, and we trust this perturbation theory only up to 8%. The fitted force constants give no imaginary phonon.", "The solution itself came to 0.58 W/(m K), as a mean over directions. That and the figures below may be far off, and count as no values. In our tests, crystals that were too anharmonic mostly came out at 0.4 to 0.9 times their measured conductivities, but CuI at 4 times. The force constants were fitted to the forces in 86 randomly displaced supercells, with Born charges found by perturbation theory with r²SCAN.", "By direction, the solution came to 0.51 W/(m K) along a, 0.63 along b and 0.61 along c, and its principal values are 0.49, 0.61 and 0.63. The lowest lies 6° from the normal to b and c.", "The heat capacity is 1.62 MJ/(m³ K). In displacements as large as classical thermal motion's, the cubic forces are 29% of the harmonic ones. The strongest bonds set that figure, which says little of a loosely held atom. Over all the modes, most of which carry little heat, the phonons' widths are on average 12.4% of their frequencies. Four-phonon collisions make 25% of the scattering of those that carry the heat.", "Half of the heat is carried by phonons below 24 cm⁻¹, and nine tenths below 94, in a spectrum that reaches 325 and whose widest gap runs from 291 to 312. Half is carried by free paths of over 10 nm, in modes that hold 0.64% of the heat capacity. Half is carried by phonons that are faster than 1.4 km/s, and half by those that live longer than 6.2 ps. These medians follow whichever modes still carry the heat, so more scattering can raise them.", "By frequency, in steps of 20 cm⁻¹ from zero, the shares of the heat are 36, 38, 6, 6, 5, 1, 0, 2, 2 and 1%, with 4% above 200. By branch, counted from the lowest at each wavevector, the first 6 carry 29, 23, 21, 0, 0 and 0%, and the other 42 together 26%.", "These are the 8 modes with the largest shares of the heat on this mesh of 378 wavevectors, each with its number of equivalent wavevectors, its frequency, speed and lifetime, and their joint share: branch 3 at q = (0, 0, 1/9), ×2, 18 cm⁻¹, 3.0 km/s, 22 ps, 4.9%; branch 3 at q = (1/3, 0, 0), ×2, 23 cm⁻¹, 2.9 km/s, 14 ps, 3.9%; branch 3 at q = (0, 1/7, 0), ×2, 19 cm⁻¹, 3.1 km/s, 12 ps, 3.2%; branch 2 at q = (1/3, 0, −1/9), ×2, 14 cm⁻¹, 1.8 km/s, 25 ps, 2.5%; branch 1 at q = (1/3, 1/7, −1/9), ×4, 17 cm⁻¹, 1.8 km/s, 13 ps, 2.0%; branch 2 at q = (0, 1/7, 1/9), ×4, 15 cm⁻¹, 2.1 km/s, 9.9 ps, 2.0%; branch 3 at q = (0, 1/7, 1/9), ×4, 27 cm⁻¹, 2.8 km/s, 5.5 ps, 2.0%; branch 3 at q = (1/3, 0, −1/9), ×2, 27 cm⁻¹, 3.0 km/s, 6.5 ps, 1.9%. The modes nearest Γ also stand for the longer waves that the mesh misses, so their shares, and those of the lowest frequencies, depend on the mesh. The four-phonon rates are sampled at random, so the lifetime and share of a mode that is scattered mostly that way can be far off.", "It would be 22% higher without four-phonon scattering, the same with one isotope of each element, and the same by relaxation times. Tunnelling between modes gives 42% of it, or 0.24 W/(m K), which is left out of the shares of the heat above. Our own correction for the longest sound waves, which phono3py's mesh samples poorly, gives 9% of the conductivity. In grains of 100 nm, whose walls scatter every phonon, it is 0.53 W/(m K), or 91% as much. That includes 0.24 W/(m K) of tunnelling, which was calculated again with the walls' scattering added to the modes' widths. Of the heat in those grains, tunnelling aside, half is carried below 26 cm⁻¹ and nine tenths below 116, and the lowest three branches carry 69%. With tunnelling, the conductivity within such a grain is 0.46 W/(m K) along a, 0.59 along b and 0.56 along c. Tunnelling isn't calculated again for the mean values without four-phonon scattering and with one isotope of each element, but is held at 0.24 W/(m K).", "By the fitted force constants, the lowest optical mode at Γ is 35 cm⁻¹, with 76% of its kinetic energy on Tl and 18% on Pb; and the lowest mode of the waves that double the cell, at q = (1, 0, 1/2), is 26 cm⁻¹, with 58% of its kinetic energy on Tl and 24% on Pb. Under 40 cm⁻¹ the fit can be off by tens of cm⁻¹, and can hide a weak instability. A mode can be low because its atoms are heavy, so these shares needn't show which atom is held most loosely.", "At 600 K its phonons are strongly damped. Heat then also shifts their frequencies, which is left out, and can change the value by a third or more.", "A separate calculation of its harmonic spectrum, by frozen waves, found no imaginary mode at its own wavevectors."]}, "run_times": {"this_property": ["Drawing of randomly displaced supercells: 2 s on 4 vCPUs (AMD EPYC).", "r²SCAN+rVV10 single point, 90 runs: from 6 s (48 atoms, 4 k-points) to 34 s (80 atoms, 9 k-points) on 16 vCPUs (AMD EPYC), summing to 28 min.", "r²SCAN DFPT permittivity and Born charges with their ground state (16 atoms, 48 k-points, further k-points of its own for the field's response): 59 s on 16 vCPUs (AMD EPYC).", "phono3py and FourPhonon, phonon Boltzmann transport with three-phonon scattering and randomly sampled four-phonon processes, after a fit of force constants to given forces (16 atoms, 378 three-phonon q-points): 4.7 min on 16 vCPUs (Intel Xeon).", "Together these used 8.9 vCPU-hours."]}}